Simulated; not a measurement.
{"formula": "V4AlC2P", "space_group": "P-6m2", "property": "electric field gradients and quadrupole couplings", "method": {"name": "r²SCAN", "program": "dft", "known_error": "In our tests on 74 crystals, 83 quadrupole couplings of various elements lay typically 10% from the measured ones, and within 25% four times in five, though small ones can be far off."}, "notes": ["The gradients are for atoms at rest. Vzz is the tensor's principal value of largest size. A coupling is the size of eQVzz/h, for the isotope's tabulated quadrupole moment Q (Stone, IAEA, INDC(NDS)-0833, 2021). A site's number counts its element's sites in the structure's order."], "caution": "Some of these results are doubtful; see the notes after them.", "values": {"sites": {"V1": {"Vzz_1e21_V_per_m2": -0.61, "asymmetry": 0.0, "isotope": "51V", "quadrupole_coupling_size_MHz": 0.77, "highest_NQR_line_MHz": 0.165}, "V2": {"Vzz_1e21_V_per_m2": 1.33, "asymmetry": 0.0, "isotope": "51V", "quadrupole_coupling_size_MHz": 1.67, "highest_NQR_line_MHz": 0.359}, "Al": {"Vzz_1e21_V_per_m2": -3.65, "asymmetry": 0.0, "Vzz_axis": "along c", "isotope": "27Al", "quadrupole_coupling_size_MHz": 12.9, "highest_NQR_line_MHz": 3.88}, "C": {"Vzz_1e21_V_per_m2": 0.18, "asymmetry": 0.0}, "P": {"Vzz_1e21_V_per_m2": -4.04, "asymmetry": 0.0}}}, "structure": {"cell": {"a": 2.975, "c": 11.959}, "sites": [["V", "2g", 0, 0, 0.3617], ["V", "2h", "1/3", "2/3", 0.1785], ["Al", "1a", 0, 0, 0], ["C", "2i", "2/3", "1/3", 0.2657], ["P", "1d", "1/3", "2/3", 0.5]], "relaxed_in": "r²SCAN", "starting_structure": "a calculated one from the Open Quantum Materials Database"}, "ground_state": {"method": "r²SCAN", "program": "dft", "energy_above_hull_meV_per_atom": 26, "magnetic_order": "none"}, "notes_on_the_results": {"notes": ["By Löwdin's projections, Al's p orbital along the axis of Vzz holds 0.99 electrons, and the two across it 0.70 each on average. These counts move charge from anions to cations, so they compare only between sites with like neighbours, and to about 0.03 electron. In our tests such counts followed large changes of a gradient, but not always those of about 10%.", "At V1, V2, C and P, a coarser mesh of k-points may change the gradient by up to a quarter, or by 0.04 × 10²¹ V/m² where it is small."]}, "run_times": {"this_property": ["r²SCAN single point with electric field gradients (8 atoms, 5,103 k-points): 16 s on 16 vCPUs (AMD EPYC).", "r²SCAN single point with electric field gradients (8 atoms, 2,646 k-points): 24 s on 4 vCPUs (AMD EPYC).", "r²SCAN single point (8 atoms, 1,445 k-points): 19 s on 4 vCPUs (AMD EPYC).", "Together these used 7.1 vCPU-minutes."]}}